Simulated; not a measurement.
{"formula": "SrCa8Rh2", "space_group": "C2/m", "property": "orbital make-up of the electronic states", "method": {"name": "r²SCAN, with Löwdin's projections of the states", "program": "our DFT code", "known_error": "In our tests on 61 crystals, our DFT code and VASP agreed within 0.05 eV on a centre and 1 point on a share nine times in ten, but another choice of orbitals often changes a share by 10 to 60% of itself, and typically moves a centre by 0.1 eV, or by 0.3 for an early metal's d and 0.7 for a metal's p."}, "notes": ["Our DFT code projects the states on free atoms' orbitals, made orthogonal by Löwdin's method, and our own script averages over energy, so counts and shares are approximate.", "A shell's centre is the mean energy of the middle 80% of its filled states, over all its element's atoms, and its marks are the means around their 10% and 90% points. Its count includes its share of the bonds, so a formally empty shell has one too.", "Energies are from the Fermi level, and states are counted down to −12 eV. A shell may have gaps between its marks, so its centre is a mean and needn't be a level. Weight in a distant band can pull a mark far out, and the centre too.", "Densities of states are of both spins, and are converged to about 5%, except beside narrow peaks and in dips. Those at the Fermi level are averaged over about 0.1 eV, so beside a steep edge they take in its tail.", "The rest of the states lies in shells that aren't named, such as most elements' outer s, or in no orbital, as between the atoms. Most metals' empty p shells aren't projected on, so their neighbours' counts and shares take in part of that weight.", "The empty d shells of Sr and Ca are projected on for the shares, and not for the counts.", "The d shells of Sr and Ca are wide enough to take in part of the neighbours' states, so their weight at the Fermi level can be too high."], "structure": {"cell": {"a": 17.196, "b": 7.296, "c": 6.464, "beta": 95.43}, "sites": [["Sr", "2a", 0, 0, 0], ["Ca", "4i", 0.2176, 0, 0.9013], ["Ca", "4i", 0.4184, 0, 0.1705], ["Ca", "8j", 0.1463, 0.2473, 0.4014], ["Rh", "4i", 0.2718, 0, 0.3287]], "relaxed_in": "r²SCAN", "starting_structure": "a calculated one from the Alexandria database"}, "values": {"filled_shells": {"Rh 4d": {"electrons_per_atom": 9.1, "centre_eV": -1.91, "lower_mark_eV": -2.2, "upper_mark_eV": -1.5}}, "states_at_the_fermi_level_per_eV_per_atom": 0.72, "mean_states_per_eV_per_atom_in_ranges_from_the_fermi_level": {"−1.5 to 0 eV": 0.6, "−0.3 to 0 eV": 0.63, "0 to 0.3 eV": 0.74, "0 to 1.5 eV": 1.13}, "shares_at_the_fermi_level_percent": {"Ca 3d": 46, "Sr 4d": 17, "Rh 4d": 6, "the rest": 31}, "states_at_the_fermi_level_per_eV_per_atom_of_its_element": {"Sr 4d": 1.31, "Ca 3d": 0.46, "Rh 4d": 0.24}}, "ground_state": {"method": "r²SCAN", "program": "our DFT code", "energy_above_hull_meV_per_atom": 96, "magnetic_order": "none"}, "notes_on_the_results": {"notes": ["Within 1.5 eV of the Fermi level the density of states, per eV and atom and averaged over about 0.1 eV, is highest (1.54) at +1.00 eV. Within 1.5 eV of the Fermi level it is lowest (0.48) at −1.20 eV."]}, "run_times": {"this_property": ["Our DFT code, r²SCAN single point with density of states, 2 runs (11 atoms, 6×6×6 k-mesh, 10×10×10 k-mesh for the density of states): 41 to 76 s each on 16 vCPUs (AMD EPYC).", "Of these, the runs added for the analysis of the shells (methods run: r²SCAN) used 11 vCPU-minutes.", "Of these, the runs added for the analysis of the Fermi level (methods run: r²SCAN) used 20 vCPU-minutes.", "A calculation may also rest on runs that weren't added for it."]}}